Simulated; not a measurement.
{"formula": "ZnGeTeO6", "space_group": "P312", "property": "piezoelectric response", "method": {"name": "r²SCAN, from the Berry phases and stresses of strained cells, the Born charges and the vibrations at Γ, at 0 K", "program": "dft", "known_error": "In our tests of r²SCAN on three crystals like wurtzite, d₃₃ was 2 to 20% from the measured one, and a soft crystal's coefficients, or those whose electrons' and atoms' parts largely cancel, can be much further off."}, "notes": ["The coefficients are the independent ones of one domain, in Voigt's notation, with x along a and y in the plane of a and b. e is for a held strain, and d for a free crystal. Both change sign in the inverted crystal.", "The values leave out spin–orbit coupling.", "The remaining notes are on the crystal's structure and ground state.", "The gap in r²SCAN is typically 20 to 30% too narrow, by our tests."], "caution": "Some of these results are doubtful; see the notes after them.", "values": {"largest_longitudinal_e_C_per_m2": 0.01, "largest_longitudinal_d_pC_per_N": 0.2, "largest_shear_d_pC_per_N": 1.6, "size_of_hydrostatic_d_pC_per_N": 0.0, "largest_longitudinal_g_mV_m_per_N": 1.4, "largest_thickness_coupling_k2_percent": 0.0, "largest_shear_thickness_coupling_k2_percent": 0.0, "largest_clamped_film_e31f_C_per_m2": 0.07, "largest_harvesting_figure_GPa": 0.05, "e_C_per_m2": {"e14": -0.07, "e22": 0.01}, "d_pC_per_N": {"d14": -1.6, "d22": 0.2}, "elastic_constants_GPa": {"C11": 335, "C12": 156, "C13": 74.7, "C33": 192, "C44": 44.1, "C15": 12.4}}, "structure": {"cell": {"a": 4.981, "c": 4.516}, "sites": [["Zn", "1a", 0, 0, 0], ["Ge", "1d", "1/3", "2/3", 0.5], ["Te", "1f", "2/3", "1/3", 0.5], ["O", "6l", 0.0047, 0.3598, 0.7306]], "relaxed_in": "r²SCAN", "starting_structure": "a calculated one, made by putting other elements into a structure from the Materials Project or the Crystallography Open Database and relaxing it with the learned potential PET-OMat"}, "ground_state": {"method": "r²SCAN", "program": "dft", "energy_above_hull_meV_per_atom": 9, "magnetic_order": "none"}, "notes_on_the_results": {"notes": ["The longitudinal e is largest in size along the lattice's [1 −1 0], at +0.01 C/m². Of that, +0.02 comes from the electrons with the atoms held, and −0.01 from the atoms' shifts.", "A plate's most nearly longitudinal thickness vibration has a coupling k² of under 0.1%, however the plate is cut. A shear thickness vibration's k² is under 0.1% in any cut.", "In a film that its substrate holds in the plane, the transverse coefficient e₃₁,f, which is the charge on its faces for a stretch in the plane, is up to 0.07 C/m² in size, with the film's normal along the lattice's [1 −1 0]. With that normal, e₃₁,f is −0.07 C/m² for a stretch along (x, y, z) = (0.37, 0.63, 0.68), against +0.06 for one across that. Of the −0.07, −0.11 comes from the electrons with the atoms held, and +0.04 from the atoms' shifts. The harvesting figure e₃₁,f²/ε is under 0.1 GPa.", "In size, the largest longitudinal d is 0.2 pC/N, along the lattice's [1 −1 0]. The largest voltage coefficient g of a plate with electrodes on its faces, which is d over the free crystal's permittivity, both along its normal, is 1.4 mV m/N, along the lattice's [1 −1 0]. The largest shear coefficient of any cut is 1.6 pC/N in size, with the field along (x, y, z) = (−1.00, 0.00, 0.10), and the shear in the plane normal to the field. The crystal isn't polar, so an equal pressure on all sides gives no polarisation.", "No total e here reaches 0.1 C/m², and two programs' values can differ by 0.02 C/m², so e and the figures that follow from it are rough."]}, "run_times": {"this_property": ["r²SCAN DFPT Γ-point phonons, permittivity and Born charges with their ground state (9 atoms, 150 k-points, further k-points of its own for the field's response): 21 s on 16 vCPUs (AMD EPYC).", "r²SCAN single point with Berry-phase polarisation, 5 runs (9 atoms, 150 k-points): 8 to 10 s each on 4 vCPUs (AMD EPYC), summing to 46 s.", "Together these used 8.7 vCPU-minutes."]}}